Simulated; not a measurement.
{"formula": "Pd14AuTe", "space_group": "Amm2", "property": "plasma frequency and Fermi velocity", "method": {"name": "r²SCAN", "program": "The DFT code and BoltzTraP2 26.3.1", "known_error": "In our tests on 28 metals, its plasma frequencies missed the measured ones by 13% in the median and were mostly too high, most of all in the magnets Fe and FeSn, at 1.7 and 2.6 times the measured."}, "notes": ["BoltzTraP2 interpolated the bands from 7443 irreducible k-points. The sums over the Fermi surface are at 300 K, without spin–orbit coupling. The plasma frequency is Drude's, unscreened. All electrons are taken to have one mean free path λ, which isn't calculated. Correlations that make electrons heavier are left out.", "These are the figures of the magnetic order that is given, and can change much with that order."], "caution": "The crystal's structure or ground state is in some doubt; see the notes after the results.", "structure": {"cell": {"a": 9.094, "b": 5.783, "c": 9.452}, "sites": [["Pd", "2a", 0, 0, 0], ["Pd", "2a", 0, 0, 0.4964], ["Pd", "4c", 0.2447, 0, 0.6756], ["Pd", "4c", 0.2458, 0, 0.1792], ["Pd", "4d", 0, 0.249, 0.7484], ["Pd", "4e", 0.5, 0.2489, 0.6096], ["Pd", "8f", 0.249, 0.247, 0.9282], ["Au", "2b", 0.5, 0, 0.3575], ["Te", "2b", 0.5, 0, 0.8589]], "relaxed_in": "r²SCAN", "starting_structure": "a calculated one from the Alexandria database"}, "values": {"plasma_frequency_eV": 2.83, "rms_fermi_velocity_1e5_m_per_s": 2.03, "resistivity_times_mean_free_path_1e-16_ohm_m2": 15.2, "lowest_plasma_frequency_eV": 2.22, "highest_plasma_frequency_eV": 3.13, "resistivity_times_mean_free_path_along_best_axis_1e-16_ohm_m2": 13.4, "resistivity_times_mean_free_path_along_worst_axis_1e-16_ohm_m2": 19.4, "spin_polarisation_of_current_percent": -8}, "ground_state": {"method": "r²SCAN", "program": "dft", "energy_above_hull_meV_per_atom": 55, "magnetic_order": "ferromagnetic", "kind_of_order_is_decided_in_this_method": false}, "notes_on_the_results": {"notes": ["The plasma frequency is 3.13 eV along c, 3.04 along b and 2.22 along a, with a root mean square of 2.83.", "The resistivity times λ is 13.4 × 10⁻¹⁶ Ω m² along c, 14.1 along b and 19.4 along a, with a harmonic mean of 15.2.", "The mean plasma frequency is 1.92 eV for the majority spin and 2.08 eV for the minority spin, which add in squares. In these sums the two spins have 0.38 and 0.78 states per eV and atom, with root-mean-square velocities of 2.39 and 1.82 × 10⁵ m/s. With one relaxation time, the current's spin polarisation is 8%, in favour of the minority spin.", "The remaining notes are on the crystal's structure and ground state.", "The magnetic order is undecided, since the lowest states are too close to rank with confidence. DFT often gives a metal weak moments that the real one lacks, so this one's may not be real."]}, "run_times": {"this_property": ["r²SCAN single point with band energies, 56 runs (16 atoms, 960 k-points, spin-polarised): from 98 s (bands at 245 k-points) to 12 min (bands at 266 k-points) on 16 vCPUs, summing to 4.0 h.", "BoltzTraP2, band interpolation and Boltzmann transport, 5 runs (16 atoms, 40 bands): from 7 s (64 irreducible k-points) to 53 s (2,685 irreducible k-points) on 4 vCPUs (AMD EPYC), summing to 92 s.", "BoltzTraP2, band interpolation and Boltzmann transport (16 atoms, 40 bands, 7,443 irreducible k-points): 5.8 min on 32 vCPUs (AMD EPYC).", "Together these used 67 vCPU-hours."]}}